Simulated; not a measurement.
{"formula": "Ge2Br3Cl", "space_group": "C2/m", "property": "electric field gradients and quadrupole couplings", "method": {"name": "r²SCAN+rVV10", "program": "dft", "known_error": "In our tests on 74 crystals, 83 quadrupole couplings of various elements lay typically 10% from the measured ones, and within 25% four times in five, though small ones can be far off."}, "notes": ["The gradients are for atoms at rest. Vzz is the tensor's principal value of largest size. A coupling is the size of eQVzz/h, for the isotope's tabulated quadrupole moment Q (Stone, IAEA, INDC(NDS)-0833, 2021). A site's number counts its element's sites in the structure's order.", "The remaining notes are on the crystal's structure and ground state.", "The gap of a halide in r²SCAN+rVV10 is typically 25 to 35% too narrow, by our tests."], "values": {"sites": {"Ge1": {"Vzz_1e21_V_per_m2": -5.8, "asymmetry": 0.11, "isotope": "73Ge", "quadrupole_coupling_size_MHz": 27.5, "highest_NQR_line_MHz": 4.58}, "Ge2": {"Vzz_1e21_V_per_m2": -4.69, "asymmetry": 0.1, "isotope": "73Ge", "quadrupole_coupling_size_MHz": 22.2, "highest_NQR_line_MHz": 3.7}, "Br1": {"Vzz_1e21_V_per_m2": 20.3, "asymmetry": 0.39, "isotope": "79Br", "quadrupole_coupling_size_MHz": 151, "highest_NQR_line_MHz": 77.6}, "Br2": {"Vzz_1e21_V_per_m2": -19.3, "asymmetry": 0.27, "isotope": "79Br", "quadrupole_coupling_size_MHz": 144, "highest_NQR_line_MHz": 73.1}, "Br3": {"Vzz_1e21_V_per_m2": -20.7, "asymmetry": 0.37, "isotope": "79Br", "quadrupole_coupling_size_MHz": 154, "highest_NQR_line_MHz": 78.8}, "Cl": {"Vzz_1e21_V_per_m2": 9.78, "asymmetry": 0.14, "Vzz_axis": "towards a neighbouring Ge", "isotope": "35Cl", "quadrupole_coupling_size_MHz": 19.3, "highest_NQR_line_MHz": 9.69}}}, "structure": {"cell": {"a": 17.485, "b": 3.942, "c": 12.639, "beta": 125.81}, "sites": [["Ge", "4i", 0.1114, 0, 0.3675], ["Ge", "4i", 0.3787, 0, 0.1041], ["Br", "4i", 0.0515, 0, 0.6811], ["Br", "4i", 0.1748, 0, 0.0725], ["Br", "4i", 0.3317, 0, 0.4565], ["Cl", "4i", 0.4651, 0, 0.8366]], "relaxed_in": "r²SCAN+rVV10", "starting_structure": "a calculated one from the Alexandria database"}, "ground_state": {"method": "r²SCAN+rVV10", "program": "dft", "energy_above_hull_meV_per_atom": 26, "magnetic_order": "none"}, "notes_on_the_results": {"notes": ["By Löwdin's projections, Cl's p orbital along the axis of Vzz holds 1.65 electrons, and the two across it 1.84 each on average. These counts move charge from anions to cations, so they compare only between sites with like neighbours, and to about 0.03 electron. In our tests an imbalance of under 0.2 electron followed the gradient poorly."]}, "run_times": {"this_property": ["r²SCAN+rVV10 single point with electric field gradients (12 atoms, 120 k-points): 11 s on 16 vCPUs (Intel Xeon).", "r²SCAN+rVV10 single point (12 atoms, 120 k-points): 13 s on 16 vCPUs (Intel Xeon).", "Together these used 6.4 vCPU-minutes."]}}